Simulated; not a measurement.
{"formula": "In2GaNpCl6", "space_group": "R3", "property": "effective masses", "method": {"name": "r²SCAN+rVV10 without spin–orbit coupling or phonons, as the bare bands' conductivity masses, averaged over each edge's carriers at 300 K", "program": "The DFT code and BoltzTraP2 26.3.1"}, "notes": ["A carrier's mass is the harmonic mean over directions.", "The distance to the next band is the least at one k-point, among the states within 0.1 eV of the edge.", "A density-of-states mass is that of one band with both spins which would hold as many carriers.", "The moments are held in their order, which a real crystal may have lost at 300 K. Another order, even of nearly the same energy, can halve or double a heavy mass.", "Values are capped at 50 mₑ. A heavier mass is only rough, and the interpolation's noise can make it far too light.", "In reality an actinide's 5f bands are much changed by spin–orbit coupling and by correlation, which are left out, so the figures for any edge that is made of them are only a rough guide.", "Coordinates of k are in the reciprocal axes of the conventional cell.", "The remaining notes are on the crystal's structure and ground state.", "A partly filled 5f shell has several states in r²SCAN, and a calculation can end in one that is up to 0.1 eV per atom above the lowest, with another gap and another ranking of the magnetic orders.", "The ground state's moments on neptunium are the spins alone, without the orbital moments that spin–orbit coupling brings. The real moments on neptunium, and their order, may be quite different, or they may vanish.", "r²SCAN puts the filled 5f levels of neptunium too high and the empty ones too low, so the real gap may be much wider than r²SCAN's, as it was by 1.5 to 2 eV in our tests of three dioxides.", "r²SCAN+rVV10 can choose the wrong magnetic order, or give one to a crystal that really has none."], "caution": "Some of these results are doubtful; see the notes after them.", "values": {"electron_mass_mₑ": 15, "electron_masses_by_direction_mₑ": {"in the ab plane": 18, "along c": 11}, "electron_density_of_states_mass_mₑ": 11, "effective_density_of_conduction_states_at_300_K_per_cm3": 8.8e+20, "conduction_bottom_at": "zone-boundary point k = (0.5, 0, 0.5)", "distance_to_the_next_conduction_band_of_its_spin_eV": 0.08, "distance_to_the_conduction_bottom_of_the_other_spin_eV": 0.3, "hole_mass_mₑ": 30, "hole_masses_by_direction_mₑ": {"in the ab plane": "over 50", "along c": 13}, "hole_density_of_states_mass_mₑ": 9.8, "effective_density_of_valence_states_at_300_K_per_cm3": 7.7e+20, "valence_top_at": "zone-boundary point k = (0, 0, 1.5)", "distance_to_the_next_valence_band_of_its_spin_eV": 0.09, "distance_to_the_valence_top_of_the_other_spin_eV": 1.11}, "structure": {"cell": {"a": 7.898, "c": 16.393}, "sites": [["In", "3a", 0, 0, 0], ["In", "3a", 0, 0, 0.4813], ["Ga", "3a", 0, 0, 0.2524], ["Np", "3a", 0, 0, 0.7299], ["Cl", "9b", -0.0142, 0.405, 0.4674], ["Cl", "9b", 0.0853, 0.6818, 0.2827]], "relaxed_in": "r²SCAN+rVV10", "starting_structure": "a calculated one from the Alexandria database"}, "ground_state": {"method": "r²SCAN+rVV10", "program": "dft", "energy_above_hull_meV_per_atom": 124, "magnetic_order": "ferromagnetic", "kind_of_order_is_decided_in_this_method": false}, "notes_on_the_results": {"notes": ["Holes, whose edge lies at the zone-boundary point k = (0, 0, 1.5): 86 mₑ in the ab plane and 12.9 along c, with a harmonic mean of 29.8. Their density-of-states mass, that of one band with both spins which would hold as many carriers as all their valleys do, is 9.83 mₑ. At the edge's own wavevector, the next band of its spin lies 0.19 eV lower. Among the states within 0.1 eV of the edge, that vertical distance falls to about 0.09 eV. The other spin's edge lies about 1.11 eV lower.", "HSE06 puts the conduction bottom at zone-boundary point k = (0, 0.5, 1), so the electrons' masses may differ from these.", "The gap of these bands, 1.83 eV, is well under HSE06's, 3.19, so their edges may be other states than the real ones, or have other shapes.", "The remaining notes are on the crystal's structure and ground state.", "The crystal's relaxation moved far from the starting structure.", "The magnetic order is undecided, since the lowest states are too close to rank with confidence. The spins lie 7.1 Å or more apart and hardly couple, so they would be paramagnetic at all but the lowest temperatures."], "on_the_method": {"known_error": "We have no test on magnets or on bands as narrow as its electrons' and holes', whose masses depend strongly on the functional, and whose real carriers often hop as small polarons."}}, "run_times": {"this_property": ["r²SCAN+rVV10 single point with band energies, 4 runs (10 atoms, 6×6×6 k-mesh, spin-polarised): from 56 s (bands at 30 k-points) to 3.9 min (bands at 320 k-points) on 16 vCPUs, summing to 11 min.", "BoltzTraP2, band interpolation and Boltzmann transport (10 atoms, 10 bands, 220 irreducible k-points): 7 s on 4 vCPUs (AMD EPYC).", "Together these used 3.0 vCPU-hours."]}}